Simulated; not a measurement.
{"formula": "Cu3NpCl8", "space_group": "P-1", "property": "magnetic ground state among collinear orders", "method": {"name": "r²SCAN+rVV10", "program": "dft", "known_error": "On compounds of Ce, Yb and the actinides in our tests, it told rightly whether a magnet has a net moment or is an antiferromagnet in 29 of 41, and gave moments to 30 of 43 that have no magnetic order."}, "notes": ["The moments are spins alone, and a site's is that within a sphere whose radius is about 0.4 of its atom's shortest bond.", "A label such as Cu1 counts that element's sites, in the structure's order.", "The values with spin–orbit coupling rest on a further run, with no atom moved and the spins started along c. All the others leave it out. A small change in an actinide's spin doesn't show that the coupling matters little.", "The polarisation is averaged over about 0.1 eV.", "r²SCAN binds monovalent Cu in halides too weakly against divalent Cu and the metal, by 0.3 to 0.5 eV for each Cu atom in our tests against measurement. So it makes the real CuCl, CuBr and CuI unstable, and halides with less Cu too stable.", "A partly filled 5f shell has several states in r²SCAN, and a calculation can end in one that is up to 0.1 eV per atom above the lowest, with another gap and another ranking of the magnetic orders.", "The moments on neptunium are the spins alone, without the orbital moment, which opposes the spin and is usually as large or larger. The real moments on neptunium, and their order, may be quite different, or they may vanish.", "Without a U, r²SCAN+rVV10 can turn an insulating oxide or halide with moments into a metal.", "r²SCAN+rVV10 can give a metal moments that are too large, or that the real one lacks, and can choose the wrong order."], "caution": "Some of these results are doubtful; see the notes after them.", "values": {"magnetic_order": "ferrimagnetic", "kind_of_order_is_decided_in_this_method": true, "net_moment_μB_per_formula_unit": 2.0, "magnetisation_T": 0.086, "site_moments_μB": {"Cu1": -0.31, "Cu2": -0.31, "Cu3": -0.17, "Np": 2.94, "Cl1": -0.07, "Cl2": -0.04, "Cl3": -0.06, "Cl4": -0.03}, "spin_polarisation_at_fermi_level_percent": 100, "whole_band_gap_of_the_insulating_spin_eV": 1.55, "with_spin_orbit": {"sizes_of_spin_moments_μB": {"Cu": {"from": 0.16, "to": 0.31}, "Np": 2.77}, "net_spin_moment_μB_per_formula_unit": 1.88}, "without_it_on_the_same_k_points": {"sizes_of_spin_moments_μB": {"Cu": {"from": 0.17, "to": 0.31}, "Np": 2.94}, "net_spin_moment_μB_per_formula_unit": 2.0}, "list_of_orders": [{"order": "parallel spins on Np with Cu1 and Cu2 opposed", "energy_meV_per_magnetic_atom": 0}, {"order": "spins opposed in all of the Np–Np pairs at 6.01 Å, none at 7.04 Å and all at 7.25 Å", "energy_meV_per_magnetic_atom": 24}, {"order": "spins opposed in all of the Np–Np pairs at 6.01 Å, none at 7.04 Å and none at 7.25 Å", "energy_meV_per_magnetic_atom": 40}, {"order": "spins opposed in none of the Np–Np pairs at 6.01 Å, all at 7.04 Å and none at 7.25 Å", "energy_meV_per_magnetic_atom": 42}]}, "structure": {"cell": {"a": 6.008, "b": 7.044, "c": 7.254, "alpha": 118.28, "beta": 92.01, "gamma": 91.58}, "sites": [["Cu", "1a", 0, 0, 0], ["Cu", "1c", 0, 0.5, 0], ["Cu", "1f", 0.5, 0, 0.5], ["Np", "1h", 0.5, 0.5, 0.5], ["Cl", "2i", 0.2076, 0.8226, 0.1354], ["Cl", "2i", 0.2412, 0.3259, 0.6616], ["Cl", "2i", 0.2461, 0.3249, 0.1509], ["Cl", "2i", 0.2715, 0.8492, 0.6465]], "relaxed_in": "r²SCAN+rVV10", "starting_structure": "a calculated one from the Alexandria database"}, "ground_state": {"method": "r²SCAN+rVV10", "program": "dft", "energy_above_hull_meV_per_atom": 56}, "notes_on_the_results": {"notes": ["By their coarse meshes of k-points, the list's energies can be several meV off.", "The crystal's strongest bonds, judged by their lengths, formed layers before its relaxation, and now form a three-dimensional network.", "This is the lowest state found from 39 collinear starts. The list's distances and energies, per Np, are from rougher runs with fewer k-points, on the structure relaxed from parallel spins. With the two compared states relaxed and with the full k-points, the best other state whose large spins aren't parallel lies 18.9 meV per Np higher. The list leaves out further states, from +40 up.", "It is a half-metal, with its gap in the minority spin. r²SCAN puts the filled 5f levels of neptunium too high and the empty ones too low, which can close a gap, and then makes its magnetic order and spin polarisation unreliable."]}}